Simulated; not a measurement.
{"formula": "Sr2CoMoO6", "space_group": "C2/m", "property": "band gap", "method": {"name": "HSE06, without phonons or spin–orbit coupling", "program": "dft", "known_error": "In our tests on 44 magnetic insulators of 3d metals, HSE06 missed the measured gap, mostly an edge of absorption, by 0.7 eV on average, and was usually too wide."}, "notes": ["Whether the gap is direct is judged in the zone of the magnetic cell, which is twice as large as the crystal's primitive cell and folds its bands.", "Excitations within a partly filled d shell can absorb light far below this gap.", "The remaining notes are on the crystal's structure and ground state.", "r²SCAN+U can choose the wrong magnetic order, or give one to a crystal that really has none.", "With a U, an order of the d orbitals can distort a crystal far more than it really does."], "values": {"band_gap_eV": 2.52, "gap_type": "indirect", "least_direct_gap_eV": 2.59, "sizes_of_the_largest_moments_within_atomic_spheres_μB": {"Co": 2.63}}, "structure": {"cell": {"a": 9.689, "b": 5.58, "c": 5.632, "beta": 125.52}, "sites": [["Sr", "4i", 0.2512, 0, 0.7553], ["Co", "2a", 0, 0, 0], ["Mo", "2d", 0, 0.5, 0.5], ["O", "4i", 0.2603, 0, 0.3149], ["O", "8j", 0.0289, 0.2593, 0.7677]], "relaxed_in": "r²SCAN+U (U = 2.3 eV on Co and 2.7 eV on Mo)", "starting_structure": "a calculated one from the Materials Project"}, "ground_state": {"method": "r²SCAN+U", "program": "dft", "energy_above_hull_meV_per_atom": 0, "band_gap_eV": 1.89, "magnetic_order": "antiferromagnetic"}, "notes_on_the_results": {"notes": ["The remaining notes are on the crystal's structure and ground state.", "The crystal's relaxation began in space group I4/mmm with 10 atoms in the primitive cell, and didn't keep that symmetry."]}, "run_times": {"this_property": ["HSE06 single point (20 atoms, 32 k-points, spin-polarised): 90 s on 16 vCPUs (AMD EPYC)."]}}